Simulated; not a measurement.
{"formula": "Ba3Mg2Ga4", "space_group": "C2/m", "property": "magnetic ground state among collinear orders", "method": {"name": "r²SCAN", "program": "dft", "known_error": "On metals with no moment on V to Ni or in an f shell in our tests, it told rightly whether a magnet has a net moment or is an antiferromagnet in 4 of 7, gave moments to 7 of 18 that have no magnetic order, and made weak magnets' moments several times too large. Its competing phases and elements may have used any of our builds. Put on one zero, their energies agreed within 0.13 meV per atom in nine of ten, but about one magnetic run in fifty ended in another state."}, "notes": ["The moments are spins alone, and a site's is that within a sphere whose radius is about 0.4 of its atom's shortest bond.", "A label such as Ba1 counts that element's sites, in the structure's order."], "caution": "Some of these results are doubtful; see the notes after them.", "values": {"magnetic_order": "antiferromagnetic", "kind_of_order_is_decided_in_this_method": true, "net_moment_μB_per_formula_unit": 0.0, "site_moments_μB": {"Ba1": [0.07, -0.07], "Ba2": [0.04, -0.04], "Mg": [0.03, -0.03], "Ga1": [0.01, -0.01], "Ga2": [0.01, -0.01]}, "list_of_orders": [{"order": "the ground state's order (spins opposed in all of the Ba2–Ba2 pairs at 3.62 Å and none of the Ba1–Ba1 pairs at 6.75 Å)", "energy_meV_per_magnetic_atom": -3.0}, {"order": "parallel spins", "energy_meV_per_magnetic_atom": 0}, {"order": "spins opposed in all of the Ba1–Ba1 pairs at 6.75 Å", "energy_meV_per_magnetic_atom": 0.7}, {"order": "spins opposed in all of the Ba2–Mg pairs at 3.55 Å, all of the Ba2–Ba2 pairs at 3.62 Å, none of the Mg–Mg pairs at 4.68 Å and all of the Ba2–Mg pairs at 5.97 Å", "energy_meV_per_magnetic_atom": 1.5}]}, "structure": {"cell": {"a": 12.76, "b": 4.4, "c": 10.521, "beta": 113.34}, "sites": [["Ba", "2a", 0, 0, 0], ["Ba", "4i", 0.4109, 0, 0.3166], ["Mg", "4i", 0.3159, 0, 0.7135], ["Ga", "4i", 0.1694, 0, 0.4456], ["Ga", "4i", 0.2669, 0, 0.9527]], "relaxed_in": "r²SCAN", "starting_structure": "a calculated one from the Alexandria database"}, "ground_state": {"method": "r²SCAN", "program": "dft", "energy_above_hull_meV_per_atom": 74}, "notes_on_the_results": {"notes": ["By their coarse meshes of k-points, the list's energies can be several meV off.", "Spins are opposed in all of the Ba2–Ba2 pairs at 3.62 Å and in none of the Ba1–Ba1 pairs at 4.40 Å. Each spin is spread over several atoms or lies between them. The spin density's absolute value adds up to 0.87 μB per formula unit, and the moments within atomic spheres, without their signs, to 0.24. The state that counts as parallel spins has a net moment of 0.66 μB per formula unit, though part of that state's own spin density is opposed, so that its absolute value adds up to 0.87. DFT often gives a metal weak moments that the real one lacks, so this one's may not be real.", "This is the lowest state found from 18 collinear starts. The list's distances and energies, per Ba, are from rougher runs with fewer k-points, on the structure relaxed from parallel spins. With the full k-points, and relaxed only where that promised a gain, this state lies 1.7 meV per Ba below parallel spins. Relaxing this order promised next to no gain, so its structure is the one to which the parallel start relaxed. Most of the moment lies outside the spheres of the atoms that count as magnetic, so these energies aren't couplings between those atoms' spins. The list leaves out the starts that lost their opposed spins, or that were compared only on other k-points, and some higher states. On the structure relaxed from parallel spins, this order lies 1.7 meV per Ba below them with the full k-points, and 1.8 below them with a finer mesh."]}}